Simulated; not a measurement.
{"molecule": "PbCl3", "what": "The cross section and rate for the ionisation of lead trichloride by electrons, with its polarisability, in the gas", "formula": "Cl3Pb", "about": "Each species is calculated as one molecule in vacuum, in its lowest form found. Molecules are chosen to fill series, and some have never been made.", "series": ["The ions of MCl3, in the gas", "The ions of PbX3, in the gas", "The ions of PbClₙ, in the gas"], "method": {"structure": "The lowest form found of the neutral, a doublet, from starts that the learned potential OrbMol-v2 proposed. It was relaxed in ωB97X-D3(BJ), in PySCF.", "cross_section": "The binary-encounter-Bethe (BEB) model of Kim and Rudd (Phys. Rev. A 50, 3954), a formula with no fitted constant, on the binding and kinetic energies of Hartree–Fock orbitals from PySCF 2.15.1. Those are in def2-TZVP. The level with the largest share (90%) of the orbital that ωB97X-D3(BJ)'s ion lacks is moved to ωB97M-V's vertical ionisation energy, as is any that lies above that, and the others keep Hartree–Fock's energies, which are often too deep. The rates depend strongly on those levels, so they're rougher than the peak. It's the total over all the ions that a collision gives, but leaves out excitation followed by autoionisation. Orbitals of like energies are listed together. Atoms beyond Ne have that basis uncontracted, and SBKJC core potentials, after Huo and Kim (Chem. Phys. Lett. 319, 576). Ionisation from those cores is left out. Pb's 5d shell would add 13% to PbF2's peak.", "on_G₀W₀'s_levels": "The same sum, on ωB97X-D3(BJ)'s orbitals in that basis, with their binding energies from PySCF's G₀W₀ (density-fitted, by analytic continuation), and with no level moved. Each estimates a band of the photoelectron spectrum, without spin–orbit coupling, though beyond about 20 eV a real band often breaks up into satellites. Levels that DFT puts deeper than 40 eV only keep DFT's energies, and are marked so. A level's make-up is Löwdin's, in the free atoms' orbitals. Each spin has levels of its own, which only roughly stand for the ion's multiplets.", "dipole_and_polarisability": "ωB97M-V without its VV10 term, in PySCF, with all electrons in x2c-TZVPPall and diffuse functions. The polarisability is the electronic part alone, from the dipole in small static fields."}, "checks_against_measurements": ["On 13 measured peak cross sections of main-group molecules (etchants, CO2 and halides of Si, Ga, Ge and Sn), BEB on Hartree–Fock's levels is off by a mean of 1.54 Å² (20.6%), and it misses the limits that were set beforehand (20% in values, 50% in their differences, and 85% of those with the right sign). Its mean signed error is -9.8%, and its largest is 3.71 Å². Its differences between related molecules are 38% off, and 10 of the 11 that are clearly not zero have the right sign. On those 13, BEB on G₀W₀'s levels is off by 22.7%, and misses the limits too. On 7 more (alcohols, oxides of nitrogen and C2H2), which are too few to judge, the two are off by 12.5% and 20.6%, or 16.1% and 19.5% with a rough value for SiMe4.", "The rates, and the cross sections away from the peak, aren't checked.", "On 240 measured photoelectron bands up to 20 eV, of 50 small closed-shell molecules with no metal (matched in order), G₀W₀ is off by a mean of 0.24 eV (1.6%) and at most 1.0 eV, which passes the limit of 3% that was set beforehand. On 58 measured first bands of closed shells, many with heavy atoms, G₀W₀ is off by a mean of 0.15 eV (1.3%) and at most 0.5 eV, which passes the limit of 3% that was set beforehand. Radicals' aren't checked.", "On 16 measured polarisabilities (of hydrides, halides, three metallocenes and OsO4), ωB97M-V is off by a mean of 0.31 Å³ (3.6%), which passes the limit of 6% that was set beforehand, as do its trends. It had no case like this one, so this counts as unchecked."], "vertical_ionisation_energy_eV": {"ωB97M-V": 10.09, "PBE0-D3(BJ)": 10.04, "r²SCAN-D4": 10.01, "B2GP-PLYP-D3(BJ)": 10.03, "CCSD(T)": 9.94}, "Hartree–Fock_orbitals_[binding_eV,kinetic_eV,electrons]": [[10.9, 20.7, 1, "moved to the ionisation energy"], [12.4, 22.1, 2], [12.8, 23.3, 6], [13.2, 21.8, 3], [13.6, 20.0, 3], [14.7, 21.2, 2], [18.2, 13.8, 1], [19.4, 13.2, 1], [28.9, 14.5, 2], [29.6, 13.0, 1], [29.7, 14.7, 2], [30.3, 13.4, 1]], "BEB_cross_section_Å²": {"12 eV": 0.159, "15 eV": 1.6, "20 eV": 4.91, "30 eV": 9.09, "50 eV": 12.2, "70 eV": 12.7, "100 eV": 12.0, "200 eV": 9.16, "500 eV": 5.19, "1000 eV": 3.09}, "its_peak": {"eV": 67, "Å²": 12.7}, "BEB_rate_coefficient_for_Maxwellian_electrons_m³_per_s": {"kT = 2 eV": {"value": 2.2e-16, "with_the_methods'_highest_and_lowest_ionisation_energies": [2.2e-16, 2.2e-16]}, "kT = 3 eV": {"value": 2.2e-15, "with_the_methods'_highest_and_lowest_ionisation_energies": [2.2e-15, 2.2e-15]}, "kT = 5 eV": {"value": 1.6e-14, "with_the_methods'_highest_and_lowest_ionisation_energies": [1.6e-14, 1.6e-14]}, "kT = 10 eV": {"value": 9e-14, "with_the_methods'_highest_and_lowest_ionisation_energies": [9e-14, 9e-14]}}, "on_G₀W₀'s_levels": {"G₀W₀_levels_[binding_eV,kinetic_eV,electrons,make-up]": [[10.2, 22.1, 1, "61% Cl 3p, 23% Pb 6s"], [11.9, 23.4, 8, "99% Cl 3p"], [12.2, 22.6, 2, "99% Cl 3p"], [12.4, 20.1, 1, "86% Cl 3p"], [12.7, 19.8, 1, "83% Cl 3p"], [12.9, 19.8, 2, "82% Cl 3p"], [13.6, 20.9, 2, "85% Cl 3p"], [17.2, 13.7, 1, "49% Pb 6s, 37% Cl 3p"], [17.7, 13.2, 1, "54% Pb 6s, 33% Cl 3p"], [24.7, 14.7, 4, "90% Cl 3s"], [25.3, 12.9, 2, "84% Cl 3s"]], "BEB_cross_section_Å²": {"12 eV": 0.181, "15 eV": 2.46, "20 eV": 6.18, "30 eV": 10.8, "50 eV": 14.1, "70 eV": 14.4, "100 eV": 13.5, "200 eV": 10.2, "500 eV": 5.7, "1000 eV": 3.39}, "its_peak": {"eV": 64, "Å²": 14.4}, "BEB_rate_coefficient_for_Maxwellian_electrons_m³_per_s": {"kT = 2 eV": 3.1e-16, "kT = 3 eV": 3e-15, "kT = 5 eV": 2.1e-14, "kT = 10 eV": 1.1e-13}, "agreement": "Its first level, at 10.24 eV, is 1% above ωB97M-V's vertical ionisation energy without its spin–orbit shift. Its peak is 14% above that on Hartree–Fock's levels, and its rate at kT = 3 eV is 37% above theirs."}, "in_ωB97M-V": {"dipole_moment_D": 2.53, "mean_polarisability_Å³": 14.3}, "atoms_in_ωB97X-D3(BJ)_Å": "Pb 0.000 0.000 0.000; Cl -0.107 -2.212 -0.971; Cl -2.257 0.790 0.354; Cl 1.075 1.485 -1.575", "run_times": ["ωB97X-D3(BJ) relaxations of a neutral species, with its vibrations, and its single points in four functionals and with spin–orbit coupling, and its ions at that structure, its Hartree–Fock orbitals and its dipole in small fields, in PySCF (4 atoms): 442 s on 4 vCPUs (AMD EPYC).", "ωB97X-D3(BJ) single points of a neutral and its cation, with the neutral's Hartree–Fock orbitals and G0W0 levels, in PySCF (4 atoms): 83 s on 4 vCPUs (AMD EPYC)."]}